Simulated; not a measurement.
{"formula": "Sr3Ca2Sb3", "space_group": "P6_3/mcm", "property": "magnetic ground state among collinear orders", "method": {"name": "r²SCAN+rVV10", "program": "dft", "known_error": "On metals with no moment on V to Ni or in an f shell in our tests, it told rightly whether a magnet has a net moment or is an antiferromagnet in 4 of 7, gave moments to 7 of 18 that have no magnetic order, and made weak magnets' moments several times too large. Its competing phases and elements may have used any of our builds. Put on one zero, their energies agreed within 0.13 meV per atom in nine of ten, but about one magnetic run in fifty ended in another state."}, "notes": ["The moments are spins alone, and a site's is that within a sphere whose radius is about 0.4 of its atom's shortest bond.", "The values with spin–orbit coupling rest on a further run, with no atom moved and the spins started along c. All the others leave it out."], "caution": "Some of these results are doubtful; see the notes after them.", "structure": {"cell": {"a": 9.364, "c": 7.085}, "sites": [["Sr", "6g", 0.2536, 0, 0.25], ["Ca", "4d", "1/3", "2/3", 0], ["Sb", "6g", 0.6075, 0, 0.25]], "relaxed_in": "r²SCAN+rVV10", "starting_structure": "a calculated one from the Alexandria database"}, "values": {"magnetic_order": "ferromagnetic", "kind_of_order_is_decided_in_this_method": false, "net_moment_μB_per_formula_unit": 0.99, "magnetisation_T": 0.043, "site_moments_μB": {"Sr": 0.06}, "with_spin_orbit": {"net_spin_moment_μB_per_formula_unit": 0.98}, "without_it_on_the_same_k_points": {"net_spin_moment_μB_per_formula_unit": 0.98}, "list_of_orders": [{"order": "parallel spins", "energy_meV_per_magnetic_atom": 0}, {"order": "no moments", "energy_meV_per_magnetic_atom": 55}]}, "ground_state": {"method": "r²SCAN+rVV10", "program": "dft", "energy_above_hull_meV_per_atom": 15}, "notes_on_the_results": {"notes": ["By their coarse meshes of k-points, the list's energies can be several meV off.", "The magnetic order is undecided, since a rougher run with opposed spins, which are slight within the atomic spheres, ended near or below parallel spins and wasn't followed up. The values are for the lowest of the other states. DFT often gives a metal weak moments that the real one lacks, so this one's may not be real.", "No state is clearly lower than this one, of those found from seven collinear starts. The list's distances and energies, per Sr, are from rougher runs with fewer k-points, on the structure relaxed from parallel spins. With the two compared states relaxed and with the full k-points, the best other state lies 53 meV per Sr higher. Most of the moment lies outside the spheres of the atoms that count as magnetic, so these energies aren't couplings between those atoms' spins. One rougher run, whose opposed spins are slight within the atomic spheres, ended 1.5 meV per Sr below parallel spins, and isn't counted among the other states. So parallel spins may lead by less or not at all.", "It isn't a half-metal: the majority spin has a gap of 0.17 eV, but the bands that touch have opposite spins.", "The ground state's bands, in r²SCAN+rVV10, touch or overlap only slightly, and that functional can close a real gap."]}}